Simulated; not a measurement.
{"formula": "Ba3CdRu2O9", "space_group": "P6_3/mmc", "property": "relaxed structure and formation energy", "method": {"name": "r²SCAN", "program": "dft", "known_error": "On oxides and halides in our tests, it missed measured formation enthalpies by 0.07 eV per atom and volumes by 1% on average. Its competing phases and elements may have used any of our builds. Put on one zero, their energies agreed within 0.13 meV per atom in nine of ten, but about one magnetic run in fifty ended in another state."}, "notes": ["A learned potential took the relaxation's first steps, and DFT finished it. No distortion of lower symmetry was looked for, except any that an order of spins or orbitals brings, so the crystal may be unstable against one.", "The hull is built from a list of measured and predicted phases of these elements, in the same method. Most of those were relaxed by a learned potential and then loosely by DFT, which in a few left the potential's cell as it was.", "In our tests the cohesive energies of 22 transition metals missed by 0.4 eV per atom on average, and a compound carries its elements' errors in proportion.", "A label such as Ba1 counts that element's sites, in the structure's order.", "The formation energy is relative to bcc Ba, hcp Cd, hcp Ru and O₂ molecules.", "Our list of phases has no other structure of this formula, so none was compared.", "The calculation leaves out spin–orbit coupling, which is strong on Ru, and can change or remove the moments, and with them the order and any gap.", "r²SCAN can choose the wrong magnetic order, or give one to a crystal that really has none."], "caution": "Some of these results are doubtful; see the notes after them.", "values": {"formation_energy_eV_per_atom": -2.081, "energy_above_hull_meV_per_atom": 0, "cohesive_energy_eV_per_atom": 5.1, "band_gap_eV": 1.48, "gap_is_direct": true, "least_direct_gap_eV": 1.48, "density_g_per_cm3": 6.62, "volume_Å3_per_atom": 14.56, "magnetic_order": "antiferromagnetic", "kind_of_order_is_decided_in_this_method": true, "net_moment_μB_per_formula_unit": 0.0, "dimensions_of_bonding": 3, "is_polar": false, "nearest_neighbours_Å": {"Ru–O": 1.89, "Cd–O": 2.22, "Ba–O": 2.95}, "neighbours": {"Ba1": "12 O at 2.95 Å [BaO₁₂ anticuboctahedron]", "Ba2": "12 O (9 at 2.95 and 3 at 3.09 Å) [BaO₁₂ cuboctahedron]", "Cd": "6 O at 2.22 Å [CdO₆ octahedron]", "Ru": "6 O (3 at 1.89 and 3 at 2.04 Å) [RuO₆ octahedron, angles 82 to 94°]", "O1": "2 Ru at 2.04 Å (82° apart) and 4 Ba at 2.95 Å", "O2": "1 Ru at 1.89 Å, 1 Cd at 2.22 Å (Ru–O–Cd 176°) and 4 Ba (3 at 2.95 and 1 at 3.09 Å)"}, "shortest_distances_of_other_pairs_Å": {"Ru–Ru": 2.67, "Ba–Ru": 3.53, "Ba–Cd": 3.64}, "lowest_mixture_of_other_formulas": [{"formula": "Ba4CdRu3O12", "space_group": "C2/m", "share_of_atoms": 0.667, "formation_energy_eV_per_atom": -2.062, "structure_is_by_analogy": true}, {"formula": "Ba2CdRuO6", "space_group": "C2/m", "share_of_atoms": 0.333, "formation_energy_eV_per_atom": -1.994, "structure_is_from": "Alexandria"}], "energy_above_that_mixture_meV_per_atom": -42}, "structure": {"cell": {"a": 5.887, "c": 14.551}, "sites": [["Ba", "2b", 0, 0, 0.25], ["Ba", "4f", "1/3", "2/3", 0.0928], ["Cd", "2a", 0, 0, 0], ["Ru", "4f", "1/3", "2/3", 0.6582], ["O", "6h", 0.5159, 0.0318, 0.25], ["O", "12k", 0.1766, 0.3532, 0.5894]], "relaxed_in": "r²SCAN", "before_relaxation": {"source": "a guess, made by putting other elements into another crystal's structure, and relaxing or resizing it with learned potentials", "space_group": "P6_3/mmc", "cell": {"a": 5.86, "c": 14.423}, "sites": [["Ba", "2b", 0, 0, 0.25], ["Ba", "4f", "1/3", "2/3", 0.087], ["Cd", "2a", 0, 0, 0], ["Ru", "4f", "1/3", "2/3", 0.6623], ["O", "6h", 0.5142, 0.0284, 0.25], ["O", "12k", 0.1779, 0.3558, 0.589]]}}, "notes_on_the_results": {"notes": ["Through its 12 O, Ba1 shares faces with 6 Ba, 2 Cd and 6 Ru, and corners with 12 Ba. Through its 12 O, Ba2 shares faces with 7 Ba, 3 Cd and 4 Ru, and corners with 9 Ba and 3 Ru. Through its 6 O, Cd shares faces with 8 Ba, and corners with 6 Ru. Through its 6 O, Ru shares faces with 7 Ba and 1 Ru, and corners with 3 Ba and 3 Cd.", "The relaxed crystal is itself among the listed phases, one built by analogy with a form of Ba₃CuRu₂O₉.", "The band gap is direct, at M.", "Without a U, the gap in r²SCAN of a compound with moments on an open d shell can be several times too narrow."]}, "run_times": {"relaxation_and_ground_state": ["The learned potential PET-MAD, first guess at the structure, which DFT may not use (30 atoms): 13 s on 4 vCPUs (AMD EPYC).", "r²SCAN single point, 6 runs (30 atoms): from 14 s (32 k-points, spin-polarised) to 72 s (50 k-points, spin-polarised, light settings) on 4 vCPUs, summing to 4.3 min.", "r²SCAN single point, 12 runs (spin-polarised): from 7 s (30 atoms, 50 k-points, light settings) to 47 s (30 atoms, 192 k-points) on 16 vCPUs, summing to 6.0 min.", "r²SCAN relaxation, 4 runs (spin-polarised): from 17 s (30 atoms, 32 k-points, 8 steps) to 39 s (60 atoms, 12 k-points, 7 steps) on 16 vCPUs, summing to 2.0 min.", "r²SCAN single point with band energies, 3 runs (30 atoms, 147 k-points, spin-polarised): from 58 s (bands at 10 k-points) to 1.7 min (bands at 41 k-points) on 16 vCPUs (Intel Xeon), summing to 3.7 min.", "Together these used 3.4 vCPU-hours."]}}